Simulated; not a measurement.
{"material": "amorphous Sb₁₀Te₈₃Se₇", "family": "selector and phase-change alloys", "design": {"base": "Te", "second": "Se", "second_percent": 7, "third": "Sb", "third_percent": 10, "fourth": null, "fourth_percent": 0}, "nominal_atomic_percent": {"Sb": 10.0, "Se": 7.0, "Te": 83.0}, "method": "A learned potential (a NEP) made 4 melts of about 100 atoms at 1400 K. The DFT code then cooled them on r²SCAN+rVV10's own forces, from 1200 to 300 K at 14 K/ps under 0.3 GPa, at Γ, with large-core PAW datasets, a cutoff of 300 eV, a smearing of 0.15 eV, steps of 10 fs and a loose convergence of the electrons. It then relaxed the atoms and the volume at 0 K, with its usual datasets. The load was chosen to bring six trial glasses near their measured densities when a learned potential cooled them. So fast a quench leaves more disorder than a real glass has, and the composition may really crystallise or unmix. The DFT code calculated the cells in r²SCAN+rVV10 at Γ, without spin. A cell counts as relaxed if no force is over 0.15 eV/Å. A learned potential proposes how the ions follow a strain or a field, and directions in which it slides are pinned. That can leave one cell's modulus a fifth too high. The moduli are Voigt's averages, an upper bound. Neighbours are counted within 0.4 Å of the sum of their covalent radii but not across four-membered rings, and their means are over the atoms. The mean bond length averages each kind of bond's median. The formation energy is from the elements' crystals, in the same build and at the same cutoff but on their own k-meshes, with no correction. The electrons' responses are plain r²SCAN's. ε∞ and the Born charges are by perturbation theory, on a shifted 2×2×2 mesh. The spectrum is the DFT code's, of independent electrons on a 2×2×2 mesh, with the empty bands raised by HSE06's shift. Tauc's line is fitted where α is 100,000 to 400,000 per cm. The index is at 1550 nm, from that spectrum alone. The index leaves out the defects' absorption, below the Tauc gap or under 0.25 eV in r²SCAN. A nearly gapless cell's index can be a fifth from the others'. The gap between a cell's HSE06 levels is left out where its gap at Γ in r²SCAN+rVV10 is under 0.25 eV, as such a cell may have a lower state with spin. In plain r²SCAN the mean gap of the cells whose HSE06 gaps are given is 0.46 eV at Γ, but 0.25 eV on the spectrum's mesh, so a gap at Γ can overstate a cell's band gap.", "check_against_measurements": "None of these values has been checked against measurements.", "density_g_per_cm3": {"mean": 5.657, "standard_error": 0.028, "cells": 4}, "youngs_modulus_gpa": null, "refractive_index": {"mean": 4.8, "standard_error": 0.124, "cells": 4}, "static_dielectric_constant": {"mean": 35.319, "standard_error": 5.492, "cells": 2}, "tauc_gap_ev": {"mean": 0.623, "standard_error": 0.071, "cells": 4}, "mean_coordination": {"mean": 2.275, "standard_error": 0.031, "cells": 4}, "mean_bond_length_angstrom": {"mean": 2.812, "standard_error": 0.005, "cells": 4}, "formation_energy_ev_per_atom": {"mean": 0.078, "standard_error": 0.002, "cells": 4}, "reuss_lower_bound_on_youngs_modulus_gpa": null, "neighbours": {"Sb": {"Se": {"number": 0.675, "median_distance_angstrom": 2.61}, "Te": {"number": 2.5, "median_distance_angstrom": 2.874}}, "Se": {"Sb": {"number": 0.964, "median_distance_angstrom": 2.61}, "Te": {"number": 1.0, "median_distance_angstrom": 2.618}}, "Te": {"Sb": {"number": 0.301, "median_distance_angstrom": 2.874}, "Se": {"number": 0.084, "median_distance_angstrom": 2.618}, "Te": {"number": 1.807, "median_distance_angstrom": 2.827}}}, "spectrum": {"note": "Near and below the gap it includes the defect states that so fast a quench leaves. There one cell's transition can dominate, and so coarse a mesh can exaggerate it. Points that those lowest transitions dominate are left out.", "photon_energy_ev": [0.1, 1.1, 1.6, 2.1, 2.6, 3.1, 3.6], "epsilon_2": [0.0, 9.197, 17.743, 20.611, 20.293, 16.768, 12.758]}, "each_cells_hse06_gap_between_levels_at_gamma_ev": [0.407, 0.851, null, 0.772], "hse06_shift_of_the_spectrum_ev": 0.287, "each_cells_refractive_index": [5.157, 4.491, 4.89, 4.799], "notes_on_the_results": {"why_null": "Values of youngs_modulus_gpa and reuss_lower_bound_on_youngs_modulus_gpa that aren't known to be sound are left out.", "remarks": ["Cell 1 gave no response to a field. Its gap in r²SCAN is under 0.25 eV, at Γ or on a 2×2×2 mesh, which is too narrow for a response to a field.", "Cell 3 gave no response to a field. Its gap in r²SCAN is under 0.25 eV, at Γ or on a 2×2×2 mesh, which is too narrow for a response to a field.", "HSE06's highest filled and lowest empty levels at Γ may be a defect's.", "HSE06's shift is how much further apart it puts the six levels on each side of the gap, on average, than r²SCAN does.", "Tauc's line is fitted to the cells' mean r²SCAN spectrum of independent electrons, raised by HSE06's shift, where α is 100,000 to 400,000 cm⁻¹.", "The cells that have a spectrum have a mean density of 5.657 g/cm³.", "These cells' mean spectrum absorbs at the index's wavelength (α is about 60,000 cm⁻¹), so that figure is the real part."]}, "run_times": ["melt and quench on a learned NEP in LAMMPS, and an anneal on PET-MAD-S 1.6, of which only 4 hot melts are used here, 6 runs (100 atoms): 753 to 1,094 s each on 4 vCPUs (AMD EPYC).", "r²SCAN+rVV10 dynamics in the DFT code, for one of a quench's four stages, 16 runs (100 atoms): 175 to 256 s each on one H100.", "r²SCAN+rVV10 relaxation, 4 runs (100 atoms): 135 to 487 s each on 8 vCPUs (Intel Xeon).", "r²SCAN optical spectrum and HSE06 levels in the DFT code, 4 runs (100 atoms): 190 to 348 s each on 16 vCPUs (AMD EPYC, Intel Xeon).", "r²SCAN+rVV10 elastic constants in the DFT code, with the ions' moves proposed by the learned potential PET-MAD-S 1.6, 4 runs (100 atoms): 250 to 598 s each on 16 vCPUs (AMD EPYC, Intel Xeon).", "r²SCAN response to a field in the DFT code, 2 runs (100 atoms): 40 to 43 s each on one H100.", "r²SCAN+rVV10 force constants in the DFT code, along moves proposed by the learned potential PET-MAD-S 1.6, 2 runs (100 atoms): 138 to 175 s each on 16 vCPUs (AMD EPYC)."]}